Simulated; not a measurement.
{"formula": "WB", "space_group": "I4_1/amd", "property": "surface energy and work function", "of": {"face": "(1 0 3)", "termination": "W, with W at 0.50 Å and B at 0.85 Å beneath it as cut"}, "method": {"name": "r²SCAN on a slab", "program": "dft", "known_error": "In our r²SCAN tests, work functions were 0.2 eV too low on average and up to 0.7 (37 faces of 16 crystals), and five elements' mean surface energies within 21% of measurement; compounds' are untested."}, "notes": ["The surface stress is rough: in our test on one face of a metal, it went from 0.8 to 1.9 N/m with the mesh and the thickness.", "The cut parts a slightly buckled plane of atoms, and a face that ends in the whole plane can have very different values.", "The cut breaks 39.7 W–B (2.32 to 2.48 Å), 36.4 W–W (2.85 to 3.13 Å) and 3.3 B–B (1.89 Å) bonds per nm², for the two new faces together.", "The slab is bare and stoichiometric. A learned potential (PET-OMat) chose its cut and starting positions, from which r²SCAN relaxed it. A reconstruction may have been missed, and no other thickness was tried.", "The values leave out spin–orbit coupling."], "structure": {"origin_choice": 2, "cell": {"a": 3.129, "c": 16.891}, "sites": [["W", "8e", 0, 0.25, 0.0719], ["B", "8e", 0, 0.25, 0.2188]], "relaxed_in": "r²SCAN", "starting_structure": "a measured one from the Crystallography Open Database", "slab": {"atoms": 32, "thickness_A": 10.9, "surface_cell": {"a": 3.13, "b": 9.79, "gamma": 99.2}}}, "values": {"surface_energy_J_per_m2": 3.26, "work_function_eV": 4.67, "tensile_surface_stress_averaged_over_directions_N_per_m": 4.1, "outer_atoms_move_out_from_slab_middle_A": {"W": -0.22}}, "ground_state": {"method": "r²SCAN", "program": "dft", "energy_above_hull_meV_per_atom": 0, "magnetic_order": "none"}, "run_times": {"this_property": ["The learned potential PET-OMat, screening and relaxations of candidate slabs, 4 runs (at most 112 atoms): from 21 s (1 face) to 2.6 min (12 faces) on 16 vCPUs, summing to 4.6 min.", "r²SCAN relaxation in a fixed cell, 4 runs (cell with vacuum): from 42 s (16 atoms, 144 k-points, 6 steps) to 11 min (64 atoms, 30 k-points, 5 steps) on 16 vCPUs (AMD EPYC), summing to 18 min.", "r²SCAN single point, 5 runs: from 13 s (16 atoms, 324 k-points, cell with vacuum) to 3.8 min (64 atoms, 63 k-points, cell with vacuum) on 16 vCPUs, summing to 6.8 min.", "r²SCAN single point, 3 runs (8 atoms): from 32 s (2,592 k-points) to 39 s (2,772 k-points) on 4 vCPUs (AMD EPYC), summing to 1.8 min.", "Together these used 8.0 vCPU-hours.", "These runs were for 4 cuts of its faces together."]}}